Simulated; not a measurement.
{"formula": "Ag2(NH3)4SO4", "space_group": "P-42_1c", "property": "dielectric response", "method": {"name": "r²SCAN perturbation theory for the field, and r²SCAN+rVV10 finite displacements for the vibrations, at 0 K", "program": "dft", "known_error": "In our tests against measurements, in r²SCAN, electronic permittivities under 5, in transition metals' compounds, were typically 10% off (4 crystals), and static ones under 20 were 4% off (85, mostly measured at room temperature), but no tested crystal was molecular or hydrogen-bonded."}, "notes": ["Harmonic stretches of bonds to H lie several per cent above the real ones.", "Any group that turns in the real crystal, and would add to the static permittivity, is held here in one orientation.", "The indices and the reflectance, at normal incidence, hold well below the gap and above the vibrations, and the polarisability is by Clausius and Mossotti's relation. A single permittivity is a mean over directions, and the single index and the reflectance follow from the mean electronic permittivity. The principal indices are listed lowest first, and the birefringence is their spread.", "Tensors have x along a and y in the plane of a and b, and a Born tensor is that of the atom at its site's listed position, with a row for each direction of the field. An element's sites are numbered in the structure's order.", "The listed frequencies are harmonic, at Γ and transverse, with each degenerate set given once. Stability away from Γ wasn't calculated.", "The static permittivity is for a cell that keeps its shape, so it leaves out any part from a piezoelectric strain.", "The remaining notes are on the crystal's structure and ground state.", "r²SCAN+rVV10 puts Cu's and Ag's filled d levels too high, so such a compound's gap is typically 0.6 to 1.1 eV too narrow, and can close."], "structure": {"cell": {"a": 8.359, "c": 6.253}, "sites": [["Ag", "4d", 0, 0.5, 0.0097], ["O", "8e", 0.0595, 0.1327, 0.1361], ["N", "8e", 0.1129, 0.7256, 0.4924], ["H", "8e", 0.0659, 0.7869, 0.3653], ["H", "8e", 0.1021, 0.7952, 0.626], ["H", "8e", 0.2322, 0.7072, 0.4645], ["S", "2a", 0, 0, 0]], "relaxed_in": "r²SCAN+rVV10", "starting_structure": "a measured one from the Crystallography Open Database"}, "values": {"static_permittivity": 5.39, "electronic_permittivity": 2.83, "ionic_permittivity": 2.56, "refractive_index": 1.68, "principal_refractive_indices": [1.64, 1.64, 1.766], "birefringence": 0.126, "reflectance_below_the_gap": 0.065, "electronic_polarisability_Å3_per_formula_unit": 19.8, "static_permittivity_tensor": [[5.54, 0, 0], [0, 5.54, 0], [0, 0, 5.1]], "electronic_permittivity_tensor": [[2.69, 0, 0], [0, 2.69, 0], [0, 0, 3.12]], "born_charges_e": [{"site": "Ag", "mean": 0.84, "tensor": [[0.93, 0.24, 0], [0.25, 0.84, 0], [0, 0, 0.75]]}, {"site": "O", "mean": -1.66, "tensor": [[-1.46, -0.41, -0.35], [-0.25, -1.85, -0.69], [-0.25, -0.61, -1.67]]}, {"site": "N", "mean": -0.93, "tensor": [[-0.82, 0.01, -0.04], [0.05, -0.92, -0.04], [-0.06, -0.04, -1.05]]}, {"site": "H1", "mean": 0.43, "tensor": [[0.34, -0.06, 0.18], [-0.22, 0.34, -0.29], [0.33, -0.11, 0.62]]}, {"site": "H2", "mean": 0.43, "tensor": [[0.2, 0, -0.02], [-0.02, 0.43, 0.33], [-0.08, 0.18, 0.66]]}, {"site": "H3", "mean": 0.39, "tensor": [[0.68, -0.22, -0.12], [-0.15, 0.3, 0.05], [-0.07, 0.05, 0.19]]}, {"site": "S", "mean": 3.66, "tensor": [[3.74, 0.19, 0], [-0.19, 3.74, 0], [0, 0, 3.5]]}], "infrared_active_frequencies_cm-1": [41, 47, 52, 72, 75, 92, 124, 157, 185, 192, 212, 227, 237, 244, 380, 408, 442, 442, 471, 475, 480, 592, 608, 613, 722, 731, 767, 775, 779, 787, 1083, 1086, 1106, 1258, 1276, 1292, 1646, 1652, 1670, 1672, 1678, 1695, 3297, 3308, 3309, 3378, 3390, 3393, 3400, 3407, 3418], "permittivity_that_each_adds": [0.27, 0.16, 0.05, 0.63, 0.01, 0.25, 0.04, 0.07, 0.01, 0.0, 0.01, 0.08, 0.23, 0.26, 0.0, 0.0, 0.0, 0.0, 0.0, 0.0, 0.01, 0.01, 0.01, 0.04, 0.0, 0.04, 0.03, 0.02, 0.02, 0.01, 0.12, 0.07, 0.0, 0.0, 0.03, 0.0, 0.0, 0.0, 0.0, 0.0, 0.0, 0.0, 0.0, 0.0, 0.0, 0.01, 0.0, 0.0, 0.0, 0.02, 0.01], "other_optical_frequencies_cm-1": [48, 68, 68, 105, 119, 137, 178, 188, 208, 230, 257, 261, 371, 381, 396, 400, 417, 440, 446, 456, 457, 597, 726, 749, 758, 771, 803, 814, 976, 976, 1086, 1244, 1253, 1267, 1659, 1660, 1685, 1696, 1697, 1708, 3297, 3308, 3341, 3379, 3379, 3382, 3397, 3419, 3456], "highest_polar_longitudinal_frequency_cm-1": 3444}, "measured": ["Measured: refractive index 1.6104 (single crystal, in the basal plane, 293 K).", "Measured: refractive index 1.6899 (single crystal, along c, 293 K).", "Measured: static permittivity 5.29 (single crystal, along c, 293 K).", "Measured: static permittivity 6.85 (single crystal, in the basal plane, 293 K)."], "ground_state": {"method": "r²SCAN+rVV10", "program": "dft", "energy_above_hull_meV_per_atom": 43, "magnetic_order": "none"}, "notes_on_the_results": {"notes": ["Of the 2.56 that the ions add to the mean permittivity, 0.63 comes from the vibration at 72 cm⁻¹ (kinetic energy 42% Ag, 37% O and 12% S), 0.27 from that at 41 cm⁻¹ (68% Ag, 15% O and 13% N) and 0.26 from that at 244 cm⁻¹ (58% N, 19% O and 17% H). The polar vibrations' mean frequency, weighted by what each adds and taken over inverse squares, is 78 cm⁻¹.", "The lowest optical vibration's kinetic energy is 68% Ag, 15% O and 13% N, and the highest one's 92% H."]}, "run_times": {"this_property": ["r²SCAN+rVV10 finite-difference Γ-point phonons with their ground state (46 atoms, 24 k-points): 4.3 min on 16 vCPUs (Intel Xeon).", "r²SCAN DFPT permittivity and Born charges with their ground state (46 atoms, 24 k-points, further k-points of its own for the field's response): 26 s on 16 vCPUs (AMD EPYC).", "Together these used 75 vCPU-minutes."]}}